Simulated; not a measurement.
{"formula": "C13H12O4", "space_group": "P2_1", "property": "refractive index and optical absorption", "method": {"name": "r²SCAN+rVV10 by independent particles, moved to HSE06's gap, without excitons, local fields, phonons or spin–orbit coupling", "program": "dft", "known_error": "In our tests on three crystals of molecules or rare-gas atoms the refractive index was 6 to 9% too high, partly because their relaxed cells are denser than the measured ones."}, "notes": ["Local fields, which are strong in a molecule or a molecular ion, would lower the index most along its bonds, and can halve the birefringence, though they hardly changed a carbonate's.", "The onsets rest on HSE06's gap, which is too narrow in such crystals, and leave out excitons, which lower a real edge and so take back much of that error, or reverse it. In our two tests, that gap lay 0.3 and 0.4 eV above the measured edge of absorption.", "Coordinates of k are in the reciprocal axes of the conventional cell.", "The remaining notes are on the crystal's structure and ground state.", "In a crystal of molecules, the gap in r²SCAN+rVV10 was typically 35 to 45% narrower than by G₀W₀ in our tests."], "values": {"refractive_index_at_long_wavelengths": 1.72, "electronic_permittivity": 2.97, "refractive_index_at_589_nm": 1.76, "refractive_index_at_589_nm_by_polarisation": {"along b": 1.67, "at 6° from a": 1.71, "nearly perpendicular to the ab plane": 1.89}, "birefringence_at_long_wavelengths": 0.193, "birefringence_at_589_nm": 0.216, "abbe_number": 29, "onset_of_direct_absorption_at_1_per_μm_eV": 4.03, "onset_above_band_gap_eV": 0.25, "onset_of_direct_absorption_at_10_per_μm_eV": 4.83, "direct_absorption_at_589_nm_per_μm": 0, "efficiency_of_an_ideal_solar_cell_0.5_μm_thick_by_direct_absorption_percent": 0.0}, "structure": {"cell": {"a": 9.63, "b": 4.61, "c": 11.672, "beta": 99.41}, "sites": [["C", "2a", 0.0516, -0.0201, 0.2902], ["C", "2a", 0.116, 0.1541, 0.3968], ["C", "2a", 0.163, 1, 0.0476], ["C", "2a", 0.1818, 0.8387, 0.2533], ["C", "2a", 0.2086, 0.1575, 0.9595], ["C", "2a", 0.2387, 0.0059, 0.1603], ["C", "2a", 0.2417, 0.9719, 0.4493], ["C", "2a", 0.2791, 0.8086, 0.6383], ["C", "2a", 0.331, 0.3231, 0.983], ["C", "2a", 0.3623, 0.1669, 0.1829], ["C", "2a", 0.3575, 0.1407, 0.5208], ["C", "2a", 0.3758, 0.0528, 0.6309], ["C", "2a", 0.4082, 0.3249, 0.0945], ["H", "2a", -0.0022, 0.1214, 0.2216], ["H", "2a", 0.0437, 0.1942, 0.4574], ["H", "2a", 0.0679, 0.8697, 0.0289], ["H", "2a", 0.1314, 0.3646, 0.6846], ["H", "2a", 0.1549, 0.3619, 0.3712], ["H", "2a", 0.1567, 0.6172, 0.223], ["H", "2a", 0.1496, 0.1491, 0.872], ["H", "2a", 0.3657, 0.4494, 0.9147], ["H", "2a", 0.4103, 0.3145, 0.4829], ["H", "2a", 0.423, 0.1663, 0.2697], ["H", "2a", 0.4478, 0.1357, 0.7043], ["H", "2a", 0.5054, 0.4474, 0.1118], ["O", "2a", 0.0422, 0.2625, 0.6825], ["O", "2a", 0.2028, 0.7604, 0.5322], ["O", "2a", 0.2652, 0.6593, 0.7212], ["O", "2a", 0.2859, 0.8199, 0.3582]], "relaxed_in": "r²SCAN+rVV10", "starting_structure": "a measured one from the Crystallography Open Database"}, "ground_state": {"method": "r²SCAN+rVV10", "program": "dft", "energy_above_hull_meV_per_atom": 225, "magnetic_order": "none"}, "notes_on_the_results": {"notes": ["Every transition is moved up by 0.88 eV, which makes the least direct gap 4.03 eV, as in HSE06. The band gap in HSE06 is 3.78 eV, and without phonons nothing is absorbed between the two.", "The transition across r²SCAN+rVV10's least direct gap, at a point near k = (0, 0.43, 0.25), is weak: its Kane energy 2|p|²/m is 0.02 eV, as a mean over polarisations. That is summed over the 2 transitions within about 0.03 eV of the lowest. The first transition at that point whose mean Kane energy is 1 eV or more lies 1.68 eV higher.", "Some polarisation reaches 1 per μm at 4.03 eV, and each has done so by 4.66 eV. But they don't all reach it at once until 5.62 eV.", "Up to 11 eV, the mean ε₂, smoothed by 0.1 eV, has peaks of 0.48 at 4.8 eV and 8.1 at 6.0 eV.", "The remaining notes are on the crystal's structure and ground state.", "Its volume ends 8% smaller than in the measured structure from which it began. The calculation leaves out thermal and zero-point expansion."]}, "run_times": {"this_property": ["HSE06 single point with band energies (58 atoms, 30 k-points, bands at 7 k-points): 27 s on 32 vCPUs (AMD EPYC).", "r²SCAN+rVV10 single point with independent-particle optics (58 atoms, 36 k-points, 18-point k-mesh for the optics, 219 bands, k·p interpolation between the k-points): 56 s on 16 vCPUs (Intel Xeon).", "r²SCAN+rVV10 single point with independent-particle optics (58 atoms, 36 k-points, 1 k-point for the optics, 79 empty bands): 23 s on 16 vCPUs (AMD EPYC).", "Together these used 35 vCPU-minutes."]}}